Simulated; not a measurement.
{"formula": "In2Sn4Bi", "space_group": "Cmmm", "property": "optical response and colour of a metal", "method": {"name": "r²SCAN", "program": "dft", "known_error": "In our tests on 21 metals, its reflectance near 633 nm missed the measured one by 4 percentage points in the median, but by 19 to 28 in copper, TiN and AuAl₂, and in an earlier test by 38 in VN."}, "notes": ["The spectrum is that of independent particles, without local fields or spin–orbit coupling. The free electrons' damping isn't calculated, but taken as 0.1 eV. The transitions between bands are smeared by 0.1 eV, and their lifetimes, which would smooth peaks and dips, are left out.", "A reflectance is a flat surface's at normal incidence, and the colour is that of its mirror reflection in daylight. They and ε are means over polarisations. The film is free-standing and has that mean ε, and the sunlight is AM1.5G. The sphere is far smaller than the wavelength, and a value for a range is a mean over photon energy.", "The lowest plasmon is taken as the first energy at which ε₁ rises through zero with an ε₂ under 2, or under 5 if that zero is sharp. The strongest peak of energy loss can lie far higher. Over 8 eV ε₁ often grazes zero, so the plasmon can be many eV wide, and another zero could have counted. Its energy hasn't been tested against measurement.", "The remaining notes are on the crystal's structure and ground state.", "r²SCAN puts grey tin, the reference for Sn, about 0.1 eV per atom too far below white tin, the metal (against the real difference in Mehl et al., arXiv:2010.07168). So a metal's formation energy can be about 0.1 eV too high for each Sn atom, as our fit to measured intermetallics also finds, with a wide scatter. That changes its energy above the hull only where elemental Sn is a competing phase."], "values": {"unscreened_plasma_energy_of_free_electrons_eV": 7.48, "least_unscreened_plasma_energy_over_polarisations_eV": 5.43, "polarisation_of_plasmon_and_onset": "along a", "lowest_plasmon_eV": 12.38, "interband_onset_eV": null, "reflectance_percent": {"450 nm": 85, "550 nm": 83, "633 nm": 85, "650 nm": 85}, "permittivity_at_633_nm": {"ε1": -38, "ε2": 22}, "interband_ε2": {"0.5 eV": 151, "0.75 eV": 108, "1 eV": 94, "1.25 eV": 60, "1.5 eV": 45, "2 eV": 20, "3 eV": 7.6, "5 eV": 2.2}, "plasmonic_quality_−ε1/ε2_at_633_nm": 1.7, "colour_CIELAB": {"L*": 93, "a*": 1, "b*": -1, "C*": 1}, "sunlight_absorbed_by_an_opaque_piece_percent": 15, "daylight_through_a_10_nm_film_percent": 12, "width_of_hyperbolic_range_eV": 0.0, "absorption_of_a_small_sphere_in_water_um2_per_um3": {"400 to 700 nm": 5.3, "700 to 1350 nm": 1.3}, "mean_interband_ε2_from_800_to_2500_nm": 87}, "structure": {"cell": {"a": 3.433, "b": 28.98, "c": 4.005}, "sites": [["In", "4i", 0, 0.2054, 0], ["Sn", "4i", 0, 0.0747, 0], ["Sn", "4j", 0, 0.3577, 0.5], ["Bi", "2c", 0.5, 0, 0.5]], "relaxed_in": "r²SCAN", "starting_structure": "a calculated one from the Alexandria database"}, "ground_state": {"method": "r²SCAN", "program": "dft", "energy_above_hull_meV_per_atom": 204, "magnetic_order": "none"}, "notes_on_the_results": {"notes": ["The free electrons' plasma energy is 7.48 eV (9.4 along a, 5.4 along b and 7.1 along c). The plasmon is given for light polarised along a, where the crystal conducts best. With the transitions between bands, the lowest plasmon lies at 12.38 eV, where that polarisation's ε₁ rises through zero and ε₂, with the free electrons' part, is 0.21.", "For light polarised along a, the ε₂ of the transitions between bands is already over 1 at 0.3 eV, the lowest energy that is looked at, so no onset is given. A clear window, in which it stays under 1 just above the plasmon, is looked for only where the plasmon lies under 5 eV.", "At 633 nm, depending on the polarisation, it reflects 90% along a, 85% along b and 81% along c, a contrast of 9 points.", "The absorption of a small sphere of it in water has no strong, clear peak between 0.5 and 5 eV, but rises to 73 μm² per μm³ by 5 eV. The sphere's plasmon needs ε₁ near −3.5 and a small ε₂."]}, "run_times": {"this_property": ["r²SCAN single point with independent-particle optics (7 atoms, 495 k-points, 108 bands, k·p interpolation between the k-points): 2.1 min on 4 vCPUs (Intel Xeon)."]}}